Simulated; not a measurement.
{"film": "amorphous InGaZnO₄", "defect": "one added H", "method": "Plane-wave PAW DFT in VASP 6.6.1, with the potentials In_d, Ga_d_GW, Zn, O and H, at 450 eV, in a periodic amorphous cell of about 72 metal atoms, made self-consistent at the one k-point (¼, ¼, ¼). Each run begins with a rough one in PBEsol, which in a charged cell gives a BRMIX warning, as it starts from neutral atoms. Every run is a single point at a structure that r²SCAN relaxed in our DFT code, in a cell that a learned potential had quenched. A defect's structure is a minimum from a search about one site. It needn't be the lowest there, nor its charge the stable one. The cell has one defect for about 100 O, and a uniform background cancels any charge. Its O are matched to the perfect film's by the least movement, which also names any vacant site, and a distance from the defect is from the nearest of that site and its H. r²SCAN and LAK are meta-GGAs, and HSE06 is a screened hybrid. A shift is a core electron's binding energy, as XPS sees it, less its element's mean in the perfect cell. An initial-state shift has no hole, and is that of the depth of r²SCAN's 1s level, for the metals too. A shift with the hole comes from the cost in total energy of taking an electron from one atom's O 1s, In 3d, Ga 2p or Zn 2p shell and out of the cell, while the valence electrons relax, without spin, and the atoms and the other core electrons are held. That cost less the 1s level's depth is set against its mean over eight O, or two atoms of that metal, drawn at random from the perfect cell, and the difference is added to the initial-state shift. A defect's cell is aligned with the perfect one on the levels of the half of the atoms that lie furthest from the defect. The atoms described are any hydroxyl's O, the nearest metal to any H on metal and, where electrons are trapped, the nearby metal or pair of metals whose spheres gain most s electrons in r²SCAN. Beside an H, those must also match the metals that hold the electrons in our DFT code. If that leaves no O or no metal, the most changed one is added, which is that within 4 Å whose 1s level the defect moves most, up or down. In, Ga and Zn count as bonded to O within 2.65, 2.35 and 2.5 Å, and to H within 2.45, 2.2 and 2.25, and H to O within 1.3.", "film's_making": "The film is modelled by 8 cubic, periodic and stoichiometric cells of 168 atoms, with no surface and no hydrogen of their own. A learned potential cooled each from a melt, at 10 K/ps from 1,900 to 700 K, at no pressure. r²SCAN relaxed the cells to zero pressure, though a cube keeps a shear stress of about 1 GPa, and aged them: it put a vacancy (neutral, and +2) or a proton at each O, or a hydride beside each metal atom, relaxed, undid that and relaxed again, and kept any form that was over 0.04 eV lower with no O–O or metal–metal bond. A wider search can still find lower ones. A sputtered or ALD film isn't made so, and its structure may differ.", "known_errors": "An initial-state shift can have the wrong sign beside a defect: in our first 450 or so defects, r²SCAN's hole added 0.4 to 1.0 eV at a hydroxyl, and took 0.3 to 1.0 eV from a metal with trapped electrons, 0.2 ± 0.1 from a hydride's metal and 0.1 ± 0.2 from an O beside a vacancy. Beside a charged defect that was alone, with no free carriers, the shifts would be roughly 0.2 eV higher for each positive charge and lower for each negative one, which can be 100% of them, and that isn't added. The few drawn atoms leave the zero of the shifts with a hole unsure by about 0.04 eV, or 8% of a shift of 0.5 eV. In five defects' cells, a cutoff of 600 eV or four k-points moved r²SCAN's shifts by at most 0.01 eV, or 2% of their mean size. Between gases, such shifts were within about 5% of those of PySCF with all electrons, though each metal had only two or three gases. No larger cell was tried, and no second code has repeated a film.", "lab_check": "Against hydroxyls' measured O 1s shifts in eight crystalline hydroxides and oxyhydroxides, r²SCAN's were 14% (0.16 eV) off on average, mostly too small, which passes our bar of 25%. LAK's and HSE06's were 12% off. In amorphous InGaZnO₄, ZnGa₂O₄ and ZnAl₂O₄, seven separations of O 1s from a metal's line, less the same in that metal's own oxide, were 92% (0.23 eV) off in r²SCAN, which misses that bar, though the sources themselves scatter by 0.1 to 0.3 eV. The shifts of metal–metal bonds in GaSe and InSe had the right sign and were 33% too small, but are too few for a test. No shift at a vacancy or a hydride was checked.", "series": "XPS shifts: added H atoms in amorphous InGaZnO₄", "cell": {"name": "cell 4, site 102", "atoms_with_no_defect": "In24 Ga24 Zn24 O96", "side_Å": 12.96, "film's_density_g/cm³": 5.84}, "charge": "−1", "hydrogen_is": "a hydroxyl", "atoms_within_4_Å_of_the_defect_or_described_below,_by_their_numbers_in_this_cell,_xyz_in_Å": "H 168: 0.00 0.00 0.00; O 127: -0.41 -0.40 0.79; O 72: 1.76 0.37 -1.35; Zn 49: 0.96 -1.08 1.96; O 100: 0.01 2.24 1.18; O 156: -0.19 -1.97 -1.67; Ga 46: 0.72 -0.60 -2.45; In 14: -1.86 1.36 1.30; In 9: -1.62 -2.29 0.74; O 119: -0.78 0.41 -2.78; O 88: -2.78 -1.17 -0.59; Zn 52: 3.12 -0.63 -0.44; O 102: 2.71 -1.70 1.15; O 163: -2.70 2.07 -0.59; O 116: -0.36 -2.47 2.44; In 1: -2.10 -1.27 -2.55; Zn 62: 1.34 2.34 2.58; O 125: 2.12 -0.08 3.11; Zn 71: 2.66 1.81 -2.28; In 13: -4.61 1.30 2.27", "about_this_form": ["In r²SCAN this form's highest filled level lies over the conduction edge or within 0.3 eV of it, so in a larger cell the band may take its electrons.", "Its H is bonded as at charge +1, and metals nearby trap the two further electrons. Except in Ga-rich films with no In, such forms nearly always lie over their site's form at +1 in HSE06, even with the Fermi level at the conduction edge.", "The film doesn't go back once this defect is undone, so its changes include a lasting rearrangement."], "atoms": [{"line": "O 1s of atom 127", "is": "a hydroxyl's O", "neighbours_(and_how_many_O_each_metal_has)": "Zn at 1.93 Å (4 O), In at 2.25 Å (5 O), In at 2.33 Å (4 O); H at 0.973 Å", "from_the_defect_Å": 0.97, "in_the_perfect_film": "Zn at 1.85 Å (4 O), In at 2.01 Å (5 O), In at 2.08 Å (5 O)", "moved_from_there_Å": 0.16, "initial-state_shift_in_r²SCAN_eV": 0.7, "of_which_the_change_from_the_perfect_film_eV": 1.49, "shift_with_the_hole_eV": {"r²SCAN": 1.18, "LAK": 1.24, "HSE06": 1.16}}, {"line": "In 3d of atom 14", "is": "a metal with a share of the trapped electrons", "neighbours": "O at 2.07, 2.19, 2.33 and 2.43 Å; nearest metal In at 2.92 Å", "from_the_defect_Å": 2.65, "in_the_perfect_film": "O at 2.01, 2.03, 2.17, 2.18 and 2.48 Å; nearest metal Ga at 3.03 Å", "moved_from_there_Å": 2.18, "s_electrons_gained_in_r²SCAN": 0.15, "initial-state_shift_in_r²SCAN_eV": 0.26, "of_which_the_change_from_the_perfect_film_eV": 0.33, "shift_with_the_hole_eV": {"r²SCAN": -0.59, "LAK": -0.58, "HSE06": -0.68}}, {"line": "In 3d of atom 13", "is": "a metal with a share of the trapped electrons", "neighbours": "O at 2.13, 2.13, 2.15 and 2.34 Å; nearest metal In at 2.92 Å", "from_the_defect_Å": 5.3, "in_the_perfect_film": "O at 2.02, 2.07, 2.09 and 2.18 Å; nearest metal Ga at 3.34 Å", "moved_from_there_Å": 0.24, "s_electrons_gained_in_r²SCAN": 0.07, "initial-state_shift_in_r²SCAN_eV": 0.47, "of_which_the_change_from_the_perfect_film_eV": -0.13, "shift_with_the_hole_eV": {"r²SCAN": -0.22, "LAK": -0.21, "HSE06": -0.29}}], "other_atoms_within_4_Å": {"columns": "the atom (and its neighbours), its distance from the defect in Å, its initial-state shift in r²SCAN, and the change in that from the perfect film, in eV", "rows": ["O 72 (GaZn2, was InGaZn2) 2.25 -0.33 -0.45", "Zn 49 (4 O) 2.43 0.32 0.38", "O 100 (InZn2) 2.53 -0.70 0.06", "O 156 (In2Ga) 2.59 -0.42 -0.08", "Ga 46 (4 O) 2.62 -0.44 -0.50", "In 9 (5 O) 2.91 -0.03 0.38", "O 119 (In2Ga, was In3Ga) 2.91 -0.74 -0.93", "O 88 (In2Ga) 3.08 -0.38 -0.02", "Zn 52 (4 O) 3.21 -0.26 -0.30", "O 102 (Ga2Zn2) 3.40 0.67 0.06", "O 163 (InGaZn) 3.46 -0.09 -0.25", "O 116 (In2Zn2) 3.49 0.40 0.33", "In 1 (6 O) 3.54 -0.17 -0.14", "Zn 62 (4 O) 3.73 -0.20 -0.03", "O 125 (Ga2Zn) 3.77 0.26 0.01", "Zn 71 (4 O) 3.95 -0.30 -0.15"]}, "initial-state_shifts_in_r²SCAN_of_the_cell's_95_O_other_than_a_hydroxyl's": {"mean_change_from_the_perfect_film_of_the_9_within_4_Å_eV": -0.14, "greatest_eV": {"here": 0.75, "at_the_same_sites_in_the_perfect_film": 1.13}, "number_over_+0.8_eV": {"here": 0, "at_the_same_sites_in_the_perfect_film": 1}}, "rough_addition_to_the_shifts_beside_the_defect_if_it_were_alone,_with_no_background_or_free_carriers,_as_a_point_charge_in_the_film's_calculated_static_permittivity_eV": -0.2, "mean_seconds_for_one_hole_on_16_vCPUs,_with_the_last_two_starting_from_r²SCAN's_orbitals": {"the start in PBEsol": 239, "r²SCAN": 410, "LAK": 538, "HSE06": 2685}, "run_times": ["r²SCAN ground state, with core levels and field gradients, in VASP, 2 runs (168 to 169 atoms): 801 to 1,881 s each on 16 vCPUs (AMD EPYC, Intel Xeon).", "single points with a core hole in r²SCAN, then LAK, then HSE06, in VASP, 3 runs (169 atoms): 3,544 to 4,253 s each on 16 vCPUs (AMD EPYC, Intel Xeon).", "LAK ground state, with core levels and field gradients, in VASP (169 atoms): 909 s on 16 vCPUs (Intel Xeon).", "HSE06 ground state, with core levels and field gradients, in VASP (169 atoms): 3,761 s on 16 vCPUs (Intel Xeon)."]}